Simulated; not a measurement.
{"formula": "Ga2SbAs", "space_group": "P-4m2", "property": "point defect", "of": {"defect": "interstitial H"}, "method": {"name": "HSE06 supercell at one k-point, with the atoms held where r²SCAN+rVV10 left them after a search in PBEsol, and corrected for its size", "program": "VASP 6.6.1, with our DFT code for the band gap and the permittivities, our DFT code for the step to the valence-band top, and pydefect 0.10.1 for the correction", "known_error": "Hydrogen's levels were 0.09 eV from measured ones on average in eight semiconductors. Any check of this hybrid's levels against measurement, here or in the notes, used r²SCAN's step from the supercell's highest filled level to the valence-band top. None was repeated with the hybrid's own step, which is used here. That step is calculated in our DFT code, and is taken to be the same in VASP."}, "notes": ["Only its likeliest places were calculated, so a lower one may have been missed. Only the nearest neighbours are listed, so longer bonds may be left out.", "The remaining notes are on the crystal's structure and ground state.", "The ground state's two gaps alone don't show whether spin–orbit coupling has inverted the bands.", "With spin–orbit coupling a gap in r²SCAN+rVV10 is usually too narrow, unless the bands are inverted, so it needn't be nearer the real one than the gap without."], "caution": "Some of these results are doubtful; see the notes after them.", "values": {"host_band_gap_eV": 0.66, "stable_charges": [1, -1], "further_charges_may_be_stable": true, "transition_levels": [{"charges": "+1/-1", "above_valence_band_eV": 0.6, "below_conduction_band_eV": 0.06}]}, "structure": {"cell": {"a": 4.157, "c": 5.88}, "sites": [["Ga", "2g", 0, 0.5, 0.2672], ["Sb", "1a", 0, 0, 0], ["As", "1c", 0.5, 0.5, 0.5]], "relaxed_in": "r²SCAN+rVV10", "starting_structure": "an ordered model of a disordered alloy, made by putting other elements into a structure from the Materials Project or the Crystallography Open Database and relaxing it with the learned potential PET-OMat"}, "ground_state": {"method": "r²SCAN+rVV10", "program": "our DFT code", "energy_above_hull_meV_per_atom": 35, "magnetic_order": "none"}, "notes_on_the_results": {"notes": ["Charges from +1 to −1 were calculated, in a supercell of 48 atoms whose images lie 11.0 Å apart. There, at one mean-value k-point, away from Γ, VASP relaxed twelve defect structures with PBEsol, and then, with r²SCAN+rVV10, the best at each charge that the defect held. A relaxation stops, often at its first step in the second functional, once it is predicted to gain under 4 meV more in the first or 8 meV in the second, and that gain is counted. One that runs out of steps may have up to 50 meV left. The size correction (after Kumagai and Oba) uses a static permittivity of 15.9. Across a direct gap of only 0.32 eV that permittivity may be too large, and so the correction too small.", "VASP then ran HSE06 on three of the defect's structures and on the perfect cell, with the atoms held. Those are the states that were stable in r²SCAN or might become so, and the hybrid hasn't tested any other charge. The valence-band top is the perfect cell's highest level, moved by HSE06's own step from its k-point to the true top, and the gap of 0.7 eV is HSE06's by our DFT code. These values leave out spin–orbit coupling, which narrows the ground state's gap by 0.18 eV. The step from the perfect cell's highest filled level to the valence-band top is 0.56 eV, by two HSE06 runs in our DFT code on r²SCAN+rVV10's structures: the perfect supercell at its one k-point, and the crystal's own cell on a k-mesh. Having only one k-point shifts that level, usually downwards through the exact exchange, and counting the step from it cancels that error.", "As the Fermi level rises through the gap, the defect's charge goes from +1 to −1. (+1/−1) lies 0.60 eV above the valence-band top and 0.06 eV below the conduction-band bottom. It takes more than one electron at once, but there the charge 0 lies 0.05 eV higher by a hydrogen-like estimate, so near that a negative U isn't shown.", "Counting from the valence-band top, the study from r²SCAN+rVV10's energies, in the same gap, has (+1/−1) at 0.47 eV.", "At a charge of +1, it has 1 As at 1.52 Å. At a charge of −1, it has 1 Ga at 1.64 Å.", "The level (+1/−1) lies so near the conduction-band bottom that the charge −1 may not be stable.", "The remaining notes are on the crystal's structure and ground state.", "In r²SCAN+rVV10, a gap as narrow as this crystal's is often half the real one, or less."]}, "run_times": {"this_property": ["Our DFT code, r²SCAN single point, 2 runs (4 atoms): 5 s (96 k-points) and 7 s (392 k-points) on 4 vCPUs (AMD EPYC).", "Our DFT code, r²SCAN single point with band energies, 4 runs (4 atoms): from 7 s (216 k-points, bands at 13 k-points) to 9 s (216 k-points, bands at 138 k-points) on 4 vCPUs (AMD EPYC), summing to 30 s.", "Our DFT code, HSE06 single point with band energies (4 atoms, 245 k-points, bands at 3 k-points): 44 s on 16 vCPUs (AMD EPYC).", "Our DFT code, r²SCAN DFPT Γ-point phonons, permittivity and Born charges with their ground state (4 atoms, 392 k-points, 4,400-point k-mesh for the density and further k-points of its own for the field's response): 47 s on 16 vCPUs (AMD EPYC).", "pydefect, finite-size charge corrections, 14 runs: 2 to 3 s each on 4 vCPUs (AMD EPYC), summing to 31 s.", "Our DFT code, HSE06 single point of the perfect supercell for the step to the valence-band top (48 atoms, 1 k-point): 13 s on 16 vCPUs (Intel Xeon).", "Our DFT code, HSE06 single point with band edges for the step to the valence-band top (4 atoms, 180 k-points): 7 s on 16 vCPUs (Intel Xeon).", "Its runs, timed or not, include those on the perfect crystal, and the semilocal search for the defect's structures."]}}